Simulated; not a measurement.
{"formula": "ScZr3Co4", "space_group": "Pmmm", "property": "magnetic ground state among collinear orders", "method": {"name": "r²SCAN", "program": "dft", "known_error": "On metals of V to Ni other than oxides and halides in our tests, it told rightly whether a magnet has a net moment or is an antiferromagnet in 82 of 96, made strong magnets' net moments 14% too large on average, and gave moments to 13 of 22 that have no magnetic order. Its competing phases and elements may have used any of our builds. Put on one zero, their energies agreed within 0.13 meV per atom in nine of ten, but about one magnetic run in fifty ended in another state."}, "notes": ["The moments are spins alone, and a site's is that within a sphere whose radius is about 0.4 of its atom's shortest bond.", "A label such as Zr1 counts that element's sites, in the structure's order.", "The polarisation is averaged over about 0.1 eV.", "Moments that are too large can reverse the polarisation's sign, as they do in iron.", "r²SCAN puts the magnetic metals Cr, Fe and Co too low in energy beside many of their compounds, so one that has been made can seem unstable, most of all where that element is among its competing phases.", "In our tests r²SCAN made most magnetic metals' net moments too large, a few by over half. A weak moment can be several times too large, and even a large one may not be real."], "caution": "Some of these results are doubtful; see the notes after them.", "values": {"magnetic_order": "ferromagnetic", "kind_of_order_is_decided_in_this_method": true, "net_moment_μB_per_formula_unit": 3.18, "magnetisation_T": 0.28, "site_moments_μB": {"Sc": -0.27, "Zr1": -0.28, "Zr2": -0.26, "Co1": 1.37, "Co2": 1.46, "Co3": 1.41}, "spin_polarisation_at_fermi_level_percent": 59, "list_of_orders": [{"order": "parallel spins", "energy_meV_per_magnetic_atom": 0}, {"order": "spins opposed in all of the Co2–Co3 pairs at 3.17 Å and none of the Co1–Co1 pairs at 3.19 Å", "energy_meV_per_magnetic_atom": 68}, {"order": "spins opposed in half of the Co2–Co3 pairs at 3.17 Å, none of the Co1–Co1 pairs at 3.19 Å and all of the Co3–Co3 pairs at 4.44 Å", "energy_meV_per_magnetic_atom": 78}]}, "structure": {"cell": {"a": 3.194, "b": 4.519, "c": 9.041}, "sites": [["Sc", "1a", 0, 0, 0], ["Zr", "1c", 0, 0, 0.5], ["Zr", "2r", 0, 0.5, 0.2455], ["Co", "1f", 0.5, 0.5, 0], ["Co", "1h", 0.5, 0.5, 0.5], ["Co", "2s", 0.5, 0, 0.2543]], "relaxed_in": "r²SCAN", "starting_structure": "a calculated one from the Alexandria database"}, "ground_state": {"method": "r²SCAN", "program": "dft", "energy_above_hull_meV_per_atom": 1}, "notes_on_the_results": {"notes": ["By their coarse meshes of k-points, the list's energies can be several meV off.", "The opposed moments on Sc and Zr are too small to count in the order's name, and over 0.5 μB they would make it ferrimagnetic.", "This is the lowest state found from 22 collinear starts. The list's distances and energies, per Co, are from rougher runs with fewer k-points, on the structure relaxed from parallel spins. With the two compared states relaxed and with the full k-points, the best other state lies 66 meV per Co higher. The list leaves out further states, from +82 up."]}}